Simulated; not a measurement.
{"formula": "FrGdS2", "space_group": "R-3m", "property": "electric field gradients and quadrupole couplings", "method": {"name": "r²SCAN+rVV10", "program": "dft", "known_error": "In our tests on 74 crystals, none a known magnet or with a U, 83 quadrupole couplings lay typically 10% from the measured ones, but small ones can be far off, and in four salts with nearly degenerate d orbitals Fe's Mössbauer splittings were mostly 1.6 to 3 times too large."}, "notes": ["The gradients are for atoms at rest. Vzz is the tensor's principal value of largest size. A coupling is the size of eQVzz/h, for the isotope's tabulated quadrupole moment Q (Stone, IAEA, INDC(NDS)-0833, 2021).", "Spin–orbit coupling is left out, which can move the gradients at and beside Gd. In our tests it moved some heavy elements' by next to nothing, and Bi's in Bi₂Se₃ by over half.", "The gradient at Gd is less sure than the known error says: in our tests on three metals, Gd's was 0.4 to 1.6 times the measured one.", "We haven't compared a gradient at Fr with measurement, so the known error doesn't cover it.", "The gradients are those of the magnetic state, whose order, uneven filling of the orbitals or slight distortion can give a site a gradient or an asymmetry that the structure's symmetry forbids. Where it makes a site's atoms differ, the largest is given. An NQR line leaves out the hyperfine field of that order, which would split it.", "The remaining notes are on the crystal's structure and ground state.", "Nearly all the compounds of Fr from which the hull is built are copies of like elements' compounds, so a missing competing phase is likelier than usual.", "The gap in r²SCAN+rVV10 is typically 20 to 30% too narrow, by our tests.", "r²SCAN+rVV10 can choose the wrong magnetic order, or give one to a crystal that really has none."], "structure": {"cell": {"a": 4.12, "c": 24.533}, "sites": [["Fr", "3a", 0, 0, 0], ["Gd", "3b", 0, 0, 0.5], ["S", "6c", 0, 0, 0.2267]], "relaxed_in": "r²SCAN+rVV10", "starting_structure": "a guess, made by putting other elements into another crystal's structure, with its cell estimated from like compounds, by learned potentials and a fit to DFT's volumes"}, "values": {"sites": {"Fr": {"Vzz_1e21_V_per_m2": -43.5, "asymmetry": 0.0}, "Gd": {"Vzz_1e21_V_per_m2": 5.89, "asymmetry": 0.01, "isotope": "155Gd", "quadrupole_coupling_size_MHz": 181, "highest_NQR_line_MHz": 90.4}, "S": {"Vzz_1e21_V_per_m2": -0.077, "asymmetry": 0.15, "Vzz_axis": "along c", "isotope": "33S", "quadrupole_coupling_size_MHz": 0.13, "highest_NQR_line_MHz": 0.065}}}, "ground_state": {"method": "r²SCAN+rVV10", "program": "dft", "energy_above_hull_meV_per_atom": 0, "magnetic_order": "antiferromagnetic"}, "notes_on_the_results": {"notes": ["By Löwdin's projections, S's p orbital along the axis of Vzz holds 1.68 electrons, and the two across it 1.65 each on average. These counts move charge from anions to cations, so they compare only between sites with like neighbours, and to about 0.03 electron. In our tests an imbalance of under 0.2 electron followed the gradient poorly."]}, "run_times": {"this_property": ["r²SCAN+rVV10 single point with electric field gradients (8 atoms, 196 k-points, spin-polarised): 13 s on 16 vCPUs (AMD EPYC).", "r²SCAN+rVV10 single point (8 atoms, 196 k-points, spin-polarised): 12 s on 16 vCPUs (AMD EPYC).", "Together these used 6.7 vCPU-minutes."]}}